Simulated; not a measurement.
{"formula": "Ba2Nb15O32", "space_group": "R-3", "property": "surface energy and work function", "of": {"face": "(0 1 -1 2)", "termination": "half a plane of O, with half a plane of O at 0.34 Å and O at 0.61 Å beneath it as cut"}, "method": {"name": "r²SCAN on a slab", "program": "dft"}, "notes": ["The cut isn't flat, but goes round some atoms.", "The cut breaks 12.1 Nb–O (1.93 to 2.20 Å) and 6.1 Ba–O (2.94 to 3.13 Å) bonds per nm², for the two new faces together.", "The slab is bare and stoichiometric. A learned potential (PET-OMat) chose its cut and starting positions, from which r²SCAN relaxed it.", "The remaining notes are on the crystal's structure and ground state.", "Without a U, r²SCAN can turn an insulating oxide or halide with moments into a metal.", "r²SCAN can give a metal moments that are too large, or that the real one lacks, and can choose the wrong order."], "caution": "Some of these results are doubtful; see the notes after them.", "values": {"surface_energy_J_per_m2": null, "work_function_eV": null}, "structure": {"cell": {"a": 7.805, "c": 35.598}, "sites": [["Ba", "6c", 0, 0, 0.3617], ["Nb", "3a", 0, 0, 0], ["Nb", "6c", 0, 0, 0.1393], ["Nb", "18f", 0.0234, 0.2167, 0.533], ["Nb", "18f", 0.0685, 0.4786, 0.4004], ["O", "6c", 0, 0, 0.238], ["O", "18f", 0.014, 0.2175, 0.0321], ["O", "18f", 0.0311, 0.2329, 0.4316], ["O", "18f", 0.0577, 0.2343, 0.2934], ["O", "18f", 0.0622, 0.2353, 0.8959], ["O", "18f", 0.0703, 0.2396, 0.1668]], "relaxed_in": "r²SCAN", "starting_structure": "a calculated one from the Materials Project", "slab": {"atoms": 98, "thickness_A": 12.6, "surface_cell": {"a": 7.8, "b": 12.69, "gamma": 90.0}}}, "ground_state": {"method": "r²SCAN", "program": "dft", "energy_above_hull_meV_per_atom": 0, "magnetic_order": "ferromagnetic"}, "notes_on_the_results": {"notes": ["More than 3.5 Å below the face, neighbouring atoms move 0.5 Å against each other as the slab relaxes, so it may no longer be a piece of this crystal. So its figures are unreliable, and none is given as a value.", "The remaining notes are on the crystal's structure and ground state.", "The ground state's Fermi level lies less than 0.1 eV above a gap of about 1.1 eV, with 1 electron between them for every 49 atoms."], "on_the_method": {"known_error": "None applies, since it gives no value."}}, "run_times": {"this_property": ["The learned potential PET-OMat, first guess at the structure, which DFT may not use (49 atoms): 11 s on 4 vCPUs (AMD EPYC).", "The learned potential PET-OMat, screening and relaxations of candidate slabs, 5 runs: from 9 s (at most 96 atoms) to 7.9 min (at most 168 atoms, 9 faces) on 16 vCPUs, summing to 12 min.", "r²SCAN relaxation in a fixed cell, 4 runs (spin-polarised, cell with vacuum): from 5.8 min (49 atoms, 25 k-points, 7 steps) to 3.5 h (98 atoms, 15 k-points, 13 steps) on 16 vCPUs (AMD EPYC), summing to 9.0 h.", "r²SCAN single point, 6 runs (spin-polarised): from 5.2 min (49 atoms, 294 k-points) to 35 min (98 atoms, 35 k-points, cell with vacuum) on 32 vCPUs (AMD EPYC), summing to 1.7 h.", "r²SCAN single point (49 atoms, 49 k-points, spin-polarised, cell with vacuum): 3.3 min on 16 vCPUs (Intel Xeon).", "r²SCAN single point with band energies (49 atoms, 49 k-points, bands at 8 k-points, spin-polarised, cell with vacuum): 3.8 min on 16 vCPUs (AMD EPYC).", "r²SCAN single point with band energies (98 atoms, 35 k-points, bands at 17 k-points, spin-polarised, cell with vacuum): 47 min on 32 vCPUs (AMD EPYC).", "Together these used 230 vCPU-hours.", "These runs were for 4 cuts of its faces together."]}}